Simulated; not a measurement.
{"formula": "CuGaO2", "space_group": "Pna2_1", "property": "vacancy", "of": {"defect": "Ga vacancy", "charge": 0}, "method": {"name": "r²SCAN supercell, relaxed in a fixed cell", "program": "dft", "known_error": "In 25 pure metals the vacancy's energy was 0.3 eV from the measured one on average and up to 1.1 eV off, and five vacancies other than O's in compounds with a gap were 0.2 to 1.1 eV too low; no alloy or metallic compound was checked, and of magnetic compounds only two oxides, whose O vacancies were 0.3 and 0.9 eV too high."}, "notes": ["Only the neutral defect was calculated, though in a crystal with a gap a charged one may cost less.", "The remaining notes are on the crystal's structure and ground state.", "r²SCAN binds monovalent Cu in oxides too weakly against divalent Cu and the metal, by about 0.1 eV for each Cu atom in our test against measurement. So it makes Cu₂O unstable against CuO and Cu, though the real one is stable.", "r²SCAN puts Cu's and Ag's filled d levels too high, so such a compound's gap is typically 0.8 to 1.5 eV too narrow, and can close."], "structure": {"cell": {"a": 5.5, "b": 6.618, "c": 5.236}, "sites": [["Cu", "4a", 0.0133, 0.1201, 0], ["Ga", "4a", 0.0799, 0.6229, -0.0384], ["O", "4a", 0.0584, 0.6032, 0.6083], ["O", "4a", 0.1001, 0.1548, 0.5669]], "relaxed_in": "r²SCAN", "starting_structure": "a calculated one from the Materials Project"}, "values": {"formation_energy_with_its_atom_put_in_its_element_eV": null, "element_as": null, "change_of_net_moment_muB": null}, "ground_state": {"method": "r²SCAN", "program": "dft", "energy_above_hull_meV_per_atom": 174, "magnetic_order": "none"}, "notes_on_the_results": {"notes": ["Its energy isn't settled. Of the 21 atoms over 5.0 Å away, it moves 1 by more than the 0.5 Å that is allowed. The largest such move is Cu's 0.65 Å, so the supercell may be too small for it, or the crystal unstable. In a supercell of 64 atoms that repeats every 10.1 Å, the calculation gave 2.32 eV for the vacancy, against α-Ga (space group Cmce). The vacancy is set against the supercell relaxed without it, which lies 0.03 eV above the undistorted crystal. The cell's net moment changed by 2.41 μB. A lone vacancy's energy in this crystal may be very different, so nothing here counts as a value. A learned potential (PET-OMat) gave DFT its first guess. Eight further starting structures for DFT had a new bond between two of the vacancy's anions, or one anion moved into the empty site. Those gave no clearly lower form.", "The remaining notes are on the crystal's structure and ground state.", "The crystal lies 174 meV per atom above another structure of this formula, one from the Materials Project in space group R-3m."]}, "run_times": {"this_property": ["The learned potential PET-OMat, relaxations of a supercell with a vacancy (63 atoms, 1 defect position): 74 s on 16 vCPUs (AMD EPYC).", "r²SCAN relaxation in a fixed cell, 24 runs (16 k-points): from 85 s (64 atoms, 10 steps) to 5.7 min (63 atoms, spin-polarised, 22 steps) on 16 vCPUs (AMD EPYC), summing to 71 min.", "r²SCAN single point, 49 runs: from 57 s (63 atoms, 16 k-points, spin-polarised) to 4.7 min (63 atoms, 72 k-points, spin-polarised) on 16 vCPUs (AMD EPYC), summing to 70 min.", "r²SCAN single point, 2 runs (16 atoms): 15 s (64 k-points) and 35 s (288 k-points) on 4 vCPUs (AMD EPYC).", "Together these used 38 vCPU-hours.", "Its runs, timed or not, include those on the perfect crystal, but not any shared ones behind its element's energy."]}}